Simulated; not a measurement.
{"formula": "ScMnGe2", "space_group": "Immm", "property": "relaxed structure and formation energy", "method": {"name": "r²SCAN", "program": "dft", "known_error": "On magnetic metals in our tests, it missed measured formation enthalpies by 0.08 eV per atom and volumes by 2% on average. Its competing phases and elements may have used any of our builds. Put on one zero, their energies agreed within 0.13 meV per atom in nine of ten, but about one magnetic run in fifty ended in another state."}, "notes": ["A learned potential took the relaxation's first steps, and DFT finished it. No distortion of lower symmetry was looked for, except any that an order of spins or orbitals brings, so the crystal may be unstable against one.", "The hull is built from a list of measured and predicted phases of these elements, in the same method. Most of those were relaxed by a learned potential and then loosely by DFT, which in a few left the potential's cell as it was.", "In our tests the cohesive energies of 22 transition metals missed by 0.4 eV per atom on average, and a compound carries its elements' errors in proportion.", "The states at the Fermi level are averaged over about 0.1 eV.", "A label such as Sc1 counts that element's sites, in the structure's order.", "The formation energy is relative to hcp Sc (ferromagnetic in r²SCAN, unlike the real metal; the moments lower that metal by about 40 meV per Sc atom), antiferromagnetic δ-Mn (lower in r²SCAN than its usual form) and diamond Ge.", "r²SCAN can give a metal moments that are too large, or that the real one lacks, and can choose the wrong order."], "structure": {"cell": {"a": 5.562, "b": 7.905, "c": 18.508}, "sites": [["Sc", "4i", 0, 0, 0.1385], ["Sc", "8l", 0, 0.2513, 0.4063], ["Mn", "4g", 0, 0.2542, 0], ["Mn", "8k", 0.25, 0.25, 0.25], ["Ge", "4e", 0.2714, 0, 0], ["Ge", "4f", 0.2822, 0.5, 0], ["Ge", "4i", 0, 0, 0.2962], ["Ge", "4j", 0.5, 0, 0.1975], ["Ge", "8l", 0, 0.3439, 0.137]], "relaxed_in": "r²SCAN", "before_relaxation": {"source": "a calculated one from the Alexandria database", "space_group": "Immm", "cell": {"a": 5.289, "b": 8.071, "c": 17.79}, "sites": [["Sc", "4i", 0, 0, 0.1419], ["Sc", "8l", 0, 0.2575, 0.4067], ["Mn", "4g", 0, 0.2513, 0], ["Mn", "8k", 0.25, 0.25, 0.25], ["Ge", "4e", 0.2546, 0, 0], ["Ge", "4f", 0.2584, 0.5, 0], ["Ge", "4i", 0, 0, 0.2997], ["Ge", "4j", 0.5, 0, 0.2036], ["Ge", "8l", 0, 0.3413, 0.1368]]}}, "values": {"formation_energy_eV_per_atom": -0.547, "energy_above_hull_meV_per_atom": 7, "cohesive_energy_eV_per_atom": 4.3, "band_gap_eV": 0.0, "states_at_fermi_level_per_eV_per_atom": 0.47, "unenhanced_sommerfeld_coefficient_mJ_per_K2_per_mol_of_atoms": 1.11, "density_g_per_cm3": 6.0, "volume_Å3_per_atom": 16.95, "magnetic_order": "ferromagnetic", "kind_of_order_is_decided_in_this_method": true, "net_moment_μB_per_formula_unit": 3.2, "dimensions_of_bonding": 3, "is_polar": false, "nearest_neighbours_Å": {"Ge–Ge": 2.42, "Mn–Ge": 2.5, "Sc–Ge": 2.72}, "neighbours": {"Sc1": "7 Ge at 2.72 to 2.99 Å, 6 Mn (4 at 3.18 and 2 at 3.26 Å) and 4 Sc at 3.51 Å", "Sc2": "8 Ge at 2.75 to 2.99 Å, 4 Mn (2 at 3.21 and 2 at 3.28 Å) and 3 Sc (1 at 3.47 and 2 at 3.51 Å)", "Mn1": "6 Ge (2 at 2.50, 2 at 2.51 and 2 at 2.63 Å) and 6 Sc (2 at 3.26 and 4 at 3.28 Å) [distorted icosahedron]", "Mn2": "6 Ge (2 at 2.56, 2 at 2.60 and 2 at 2.62 Å), 2 Mn at 2.78 Å and 4 Sc (2 at 3.18 and 2 at 3.21 Å) [distorted icosahedron]", "Ge1": "2 Mn at 2.51 Å, 1 Ge at 2.54 Å and 6 Sc (4 at 2.91 and 2 at 2.97 Å)", "Ge2": "1 Ge at 2.42 Å, 2 Mn at 2.50 Å and 4 Sc at 2.90 Å", "Ge3": "4 Mn at 2.56 Å and 3 Sc (2 at 2.85 and 1 at 2.92 Å)", "Ge4": "4 Mn at 2.60 Å and 4 Sc (2 at 2.75 and 2 at 2.99 Å)", "Ge5": "1 Ge at 2.47 Å, 3 Mn (2 at 2.62 and 1 at 2.63 Å) and 3 Sc (1 at 2.72 and 2 at 2.99 Å)"}, "lowest_mixture_of_other_formulas": [{"formula": "ScMn6Ge6", "space_group": "P6/mmm", "share_of_atoms": 0.542, "formation_energy_eV_per_atom": -0.286, "structure_is_from": "the Materials Project"}, {"formula": "ScGe", "space_group": "Cmcm", "share_of_atoms": 0.417, "formation_energy_eV_per_atom": -0.895, "structure_is_from": "the Materials Project"}, {"formula": "Ge", "share_of_atoms": 0.042}], "energy_above_that_mixture_meV_per_atom": -19}, "notes_on_the_results": {"notes": ["The crystal lies 7 meV per atom above another structure of this formula, one from the Materials Project in space group Pbam. That structure has a formation energy of −0.553 eV per atom and 16.7 Å³ per atom, and is listed with 48 atoms in its primitive cell. On its own mesh of k-points, that structure's gap is zero in r²SCAN. The Materials Project or the COD lists a sample in that space group."]}, "run_times": {"relaxation_and_ground_state": ["The learned potential PET-OMat, first guess at the structure, which DFT may not use (24 atoms): 15 s on 4 vCPUs (AMD EPYC).", "r²SCAN single point (24 atoms, 24 k-points, spin-polarised): 39 s on 4 vCPUs (Intel Xeon).", "r²SCAN single point, 16 runs (spin-polarised): from 25 s (24 atoms, 135 k-points, light settings) to 3.7 min (48 atoms, 120 k-points) on 16 vCPUs (Intel Xeon), summing to 23 min.", "r²SCAN relaxation, 3 runs (spin-polarised): from 2.1 min (24 atoms, 135 k-points, 8 steps) to 4.9 min (48 atoms, 48 k-points, 5 steps) on 16 vCPUs (Intel Xeon), summing to 9.3 min.", "r²SCAN single point with band energies (24 atoms, 240 k-points, bands at 120 k-points, spin-polarised): 90 s on 16 vCPUs (Intel Xeon).", "Together these used 8.9 vCPU-hours."]}}